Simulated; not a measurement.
{"formula": "Y3AlVS7", "space_group": "P6_3", "property": "electronic permittivity and Born charges", "method": {"name": "HSE06 perturbation theory, with the ions held, on the structure from r²SCAN, in its magnetic order", "program": "dft", "known_error": "In our tests of HSE06 on 15 magnetic insulators, beside four in which it gave no value or didn't finish, the electronic permittivity was typically 6% from the measured one, and no crystal's mean error was much over 10%, except in two compounds of Eu, whose values were 20 and 51% too high."}, "notes": ["The indices and the reflectance, at normal incidence, hold well below the gap and above the vibrations, and the polarisability is by Clausius and Mossotti's relation. A single permittivity is a mean over directions, and the single index and the reflectance follow from the mean electronic permittivity. The principal indices are listed lowest first, and the birefringence is their spread.", "Tensors have x along a and y in the plane of a and b, and a Born tensor is that of the atom at its site's listed position, with a row for each direction of the field. An element's sites are numbered in the structure's order.", "The structure's stability wasn't tested in HSE06.", "The remaining notes are on the crystal's structure and ground state.", "r²SCAN can choose the wrong magnetic order, or give one to a crystal that really has none."], "caution": "Some of these results are doubtful; see the notes after them.", "structure": {"cell": {"a": 9.629, "c": 6.156}, "sites": [["Y", "6c", 0.1535, 0.3789, 0], ["Al", "2b", "1/3", "2/3", 0.4254], ["V", "2a", 0, 0, 0.3406], ["S", "2b", "1/3", "2/3", 0.788], ["S", "6c", 0.0919, 0.5712, 0.2707], ["S", "6c", 0.1029, 0.2365, 0.5932]], "relaxed_in": "r²SCAN", "starting_structure": "a guess, made by putting other elements into another crystal's structure, and relaxing or resizing it with learned potentials"}, "values": {"electronic_permittivity": 6.23, "refractive_index": 2.5, "principal_refractive_indices": [2.484, 2.484, 2.518], "birefringence": 0.033, "reflectance_below_the_gap": 0.183, "electronic_polarisability_Å3_per_formula_unit": 37.5, "electronic_permittivity_tensor": [[6.17, 0, 0], [0, 6.17, 0], [0, 0, 6.34]], "born_charges_e": [{"site": "Y", "mean": 4.01, "tensor": [[3.42, -0.15, 0.19], [-0.09, 4.92, 0.56], [0.19, 0.07, 3.68]]}, {"site": "Al", "mean": 2.6, "tensor": [[2.4, 0.05, 0], [-0.05, 2.4, 0], [0, 0, 3.01]]}, {"site": "V", "mean": 0.86, "tensor": [[0.49, -0.05, 0], [0.05, 0.49, 0], [0, 0, 1.59]]}, {"site": "S1", "mean": -2.32, "tensor": [[-2.16, -0.02, 0], [0.02, -2.16, 0], [0, 0, -2.62]]}, {"site": "S2", "mean": -2.26, "tensor": [[-2.47, 0.22, 0.21], [0.24, -2.32, -0.11], [0.34, -0.1, -2.0]]}, {"site": "S3", "mean": -2.12, "tensor": [[-2.22, -0.04, 0.1], [-0.14, -1.82, -0.44], [0.08, -0.22, -2.34]]}]}, "ground_state": {"method": "r²SCAN", "program": "dft", "energy_above_hull_meV_per_atom": 0, "magnetic_order": "antiferromagnetic"}, "notes_on_the_results": {"notes": ["Where the gap without exact exchange is narrow or closed, as it is here, HSE06's electronic permittivity can be far off.", "The remaining notes are on the crystal's structure and ground state.", "Without a U, the gap in r²SCAN of a compound with moments on an open d shell can be several times too narrow."]}, "run_times": {"this_property": ["HSE06 single point (24 atoms, 36 k-points, spin-polarised): 2.8 min on 16 vCPUs (Intel Xeon).", "HSE06 DFPT permittivity and Born charges with their ground state (24 atoms, 36 k-points, further k-points of its own for the field's response, spin-polarised): 22 min on 32 vCPUs (Intel Xeon).", "Together these used 12 vCPU-hours."]}}